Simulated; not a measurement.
{"formula": "TlSbS2", "space_group": "P-1", "property": "the gap and the moments in a hybrid functional", "method": {"name": "a hybrid functional, starting from the crystal as relaxed in r²SCAN+rVV10", "program": "dft", "settings": {"hybrid": "B3LYP"}, "run_in": "B3LYP", "as_run": ["The DFT code calculated the crystal as relaxed in r²SCAN+rVV10, with no atom moved, in B3LYP, which has 20% exact exchange at every range, with parameters fitted to molecules."], "in_general": "Bands and any moments are made self-consistent in the hybrid from the ground state's magnetic order, with atoms held and without spin–orbit coupling. The less a crystal screens, the more exact exchange it needs. In our tests against 125 nonmagnetic solids' measured gaps, HSE06 was mostly nearer where PBE0 gave under 5 eV, which averaged 0.5 too wide. PBE0 was nearer above. Beyond 6.5 eV both fell short. The DFT code gives the levels and the moments, and our own scripts find the band edges among them.", "caveats": ["Spin–orbit coupling, which is left out, may narrow this gap. In our tests on 202 insulators with thallium, pooled over methods from PBE and r²SCAN to hybrids and G₀W₀, it took 0.15 eV off the gap in the median, and up to 1.0."]}, "notes": ["The DFT code calculated the crystal as relaxed in r²SCAN+rVV10, with no atom moved, in B3LYP, which has 20% exact exchange at every range, with parameters fitted to molecules."], "values": {"band_gap_by_B3LYP_in_eV": 2.35}, "structure": {"cell": {"a": 6.148, "b": 6.319, "c": 11.78, "alpha": 101.37, "beta": 97.6, "gamma": 104.03}, "sites": [["Tl", "2i", 0.0606, 0.3087, 0.1613], ["Tl", "2i", 0.3987, 0.7169, 0.5841], ["Sb", "2i", 0.095, 0.2168, 0.6556], ["Sb", "2i", 0.468, 0.7854, 0.0939], ["S", "2i", 0.0877, 0.1824, 0.4058], ["S", "2i", 0.1271, 0.2134, 0.8803], ["S", "2i", 0.4863, 0.8125, 0.8613], ["S", "2i", 0.499, 0.7795, 0.3251]], "relaxed_in": "r²SCAN+rVV10", "starting_structure": "a measured one from the Crystallography Open Database"}, "notes_on_the_results": {"notes": ["Band gap (B3LYP): 2.35 eV, indirect, from a point near k = (−0.43, 0.15, 0.15) to a point near k = (−0.46, 0.06, 0.21). At their nearest, the two edges' k-points lie 0.10 Å⁻¹ apart. The least direct gap is 2.36 eV, at a point near k = (−0.44, 0.13, 0.18). Spin–orbit coupling, which is left out, may narrow this gap. In our tests on 202 insulators with thallium, pooled over methods from PBE and r²SCAN to hybrids and G₀W₀, it took 0.15 eV off the gap in the median, and up to 1.0. r²SCAN+rVV10's own gap is 1.50 eV, and its least direct gap is 1.52 eV. Here k is in the reciprocal axes of the conventional cell."]}, "run_times": {"this_calculation": ["B3LYP single point with band energies (16 atoms, 50 k-points, bands at 11 k-points): 56 s on 32 vCPUs (Intel Xeon)."]}}